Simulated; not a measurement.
{"formula": "Ag2CoF5", "space_group": "Pbam", "property": "electric field gradients and quadrupole couplings", "method": {"name": "r²SCAN+U+rVV10 (U = 2.3 eV on Co)", "program": "dft", "known_error": "In our tests on 74 crystals, none a known magnet or with a U, 83 quadrupole couplings lay typically 10% from the measured ones, but small ones can be far off, and in four salts with nearly degenerate d orbitals Fe's Mössbauer splittings were mostly 1.6 to 3 times too large."}, "notes": ["The gradients are for atoms at rest. Vzz is the tensor's principal value of largest size. A coupling is the size of eQVzz/h, for the isotope's tabulated quadrupole moment Q (Stone, IAEA, INDC(NDS)-0833, 2021). A site's number counts its element's sites in the structure's order.", "The gradients are those of the magnetic state, whose order, uneven filling of the orbitals or slight distortion can give a site a gradient or an asymmetry that the structure's symmetry forbids. Where it makes a site's atoms differ, the largest is given. An NQR line leaves out the hyperfine field of that order, which would split it.", "The remaining notes are on the crystal's structure and ground state.", "r²SCAN+U+rVV10 can choose the wrong magnetic order, or give one to a crystal that really has none."], "caution": "Some of these results are doubtful; see the notes after them.", "structure": {"cell": {"a": 6.363, "b": 9.529, "c": 3.18}, "sites": [["Ag", "4g", 0.0279, 0.3287, 0], ["Co", "2b", 0, 0, 0.5], ["F", "2d", 0, 0.5, 0.5], ["F", "4g", 0.1586, 0.0787, 0], ["F", "4h", 0.151, 0.8177, 0.5]], "relaxed_in": "r²SCAN+U+rVV10 (U = 2.3 eV on Co)", "starting_structure": "a calculated one from the Alexandria database"}, "values": {"sites": {"Ag": {"Vzz_1e21_V_per_m2": -8.19, "asymmetry": 0.19}, "Co": {"Vzz_1e21_V_per_m2": 10.1, "asymmetry": 0.01, "Vzz_axis": "at 44° to its shortest bond (to F)", "isotope": "59Co", "quadrupole_coupling_size_MHz": 103, "highest_NQR_line_MHz": 22.1}, "F1": {"Vzz_1e21_V_per_m2": -11.5, "asymmetry": 0.09}, "F2": {"Vzz_1e21_V_per_m2": -3.71, "asymmetry": 0.82}, "F3": {"Vzz_1e21_V_per_m2": 1.8, "asymmetry": 0.84}}}, "ground_state": {"method": "r²SCAN+U+rVV10", "program": "dft", "energy_above_hull_meV_per_atom": 21, "magnetic_order": "ferromagnetic"}, "notes_on_the_results": {"notes": ["Among the atoms of Co, Vzz lies along 2 different directions.", "By Löwdin's projections, Co's d orbitals hold 7.05 electrons, and dxy + dx²−y² − (dxz + dyz)/2 − dz² is +0.30, with z along the axis of Vzz. These counts move charge from anions to cations, so they compare only between sites with like neighbours, and to about 0.03 electron. A positive imbalance makes Vzz more positive, but uneven p orbitals, which aren't counted, often outweigh it.", "At Ag, F1, F2 and F3, a coarser mesh of k-points may change the gradient by up to a quarter, or by 0.04 × 10²¹ V/m² where it is small.", "Where the asymmetry is near 1, Vzz's sign and axis say little.", "The remaining notes are on the crystal's structure and ground state.", "The electrons with a U may settle in several states, and this is the lowest that a search found in this cell.", "The crystal comes out as a metal with its U, which suits insulators: a U favours moments, and an order of charges or orbitals that would open a gap can be missed."]}, "run_times": {"this_property": ["r²SCAN+U+rVV10 single point with electric field gradients, 2 runs (16 atoms, spin-polarised): 32 s (480 k-points) and 73 s (980 k-points) on 16 vCPUs (AMD EPYC).", "r²SCAN+U+rVV10 single point (16 atoms, 480 k-points, spin-polarised): 53 s on 16 vCPUs (AMD EPYC).", "Together these used 42 vCPU-minutes."]}}